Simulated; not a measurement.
{"formula": "W3Te2Se4", "space_group": "P3m1", "property": "refractive index and optical absorption", "method": {"name": "r²SCAN+rVV10 by independent particles, moved to HSE06's gap, without excitons, local fields, phonons or spin–orbit coupling", "program": "dft", "known_error": "In our tests on 54 crystals with direct gaps over 1.2 eV, it missed the refractive index measured below the gap by 3% on average, while Abbe numbers were about a quarter too high, and absorption near the edge was often only half the measured."}, "notes": ["Local fields would lower the index and the absorption most for light polarised perpendicular to its layers. In our tests on four layered semiconductors, that index less the one within the layers was 0.2 to 0.6 too high, so a large birefringence may be half the real one, and a small one many times too small or of the wrong sign. If p, d or f levels of W and Te form a band edge, spin–orbit coupling mixes them, which can brighten a weak or forbidden transition, though not one that parity forbids, and can shrink the spread between polarisations.", "The onsets share the error of HSE06's gap. In our tests on 150 semiconductors to which it gave 1 to 4 eV, HSE06 missed the measured gap by 0.3 eV on average, and was up to about 1 eV too narrow in ionic ones.", "The remaining notes are on the crystal's structure and ground state.", "Without spin–orbit coupling, a narrow gap in r²SCAN+rVV10 of a compound of Sb, Te, Hg or Tl can be too wide as well as too narrow.", "With spin–orbit coupling a gap in r²SCAN+rVV10 is usually too narrow, so it needn't be nearer the real one than the gap without."], "caution": "Some of these results are doubtful; see the notes after them.", "values": {"refractive_index_at_long_wavelengths": 3.55, "electronic_permittivity": 12.6, "refractive_index_at_589_nm": 4.17, "refractive_index_at_589_nm_by_polarisation": {"across c": 4.52, "along c": 3.38}, "birefringence_at_long_wavelengths": 0.769, "birefringence_at_589_nm": 1.143, "abbe_number": null, "onset_of_direct_absorption_at_1_per_μm_eV": 1.64, "onset_above_band_gap_eV": 0.55, "onset_of_direct_absorption_at_10_per_μm_eV": 1.78, "direct_absorption_at_589_nm_per_μm": 16, "efficiency_of_an_ideal_solar_cell_0.5_μm_thick_by_direct_absorption_percent": 18.5}, "structure": {"cell": {"a": 3.373, "c": 20.928}, "sites": [["W", "1a", 0, 0, 0], ["W", "1a", 0, 0, 0.3598], ["W", "1b", "1/3", "2/3", 0.6708], ["Te", "1b", "1/3", "2/3", 0.0892], ["Te", "1b", "1/3", "2/3", 0.9108], ["Se", "1a", 0, 0, 0.5925], ["Se", "1a", 0, 0, 0.7492], ["Se", "1b", "1/3", "2/3", 0.2814], ["Se", "1b", "1/3", "2/3", 0.4381]], "relaxed_in": "r²SCAN+rVV10", "starting_structure": "a calculated one from the Alexandria database"}, "ground_state": {"method": "r²SCAN+rVV10", "program": "dft", "energy_above_hull_meV_per_atom": 50, "magnetic_order": "none"}, "notes_on_the_results": {"notes": ["Every transition is moved up by 0.29 eV, which makes the least direct gap 1.09 eV, as in HSE06. That is also its band gap.", "The transition across r²SCAN+rVV10's least direct gap, at H, is weak: its Kane energy 2|p|²/m is 0.03 eV, as a mean over polarisations (0.04 across c and 0.00 along c). That is summed over the 2 transitions within about 0.03 eV of the lowest. The first transition at that point whose mean Kane energy is 1 eV or more lies 0.62 eV higher.", "Direct absorption that is under 1 per μm, but can still matter in a thick piece, begins at the least direct gap of 1.09 eV.", "Some polarisation reaches 1 per μm at 1.63 eV, and at 2.01 eV all of them do, a spread of 0.38 eV. By axis, it is first reached at 1.63 eV across c and 2.01 eV along c.", "Up to 8 eV, the mean ε₂, smoothed by 0.1 eV, has peaks of 14 at 3.0 eV and 15 at 4.9 eV.", "Light of 589 nm lies above the direct gap, so the index there is the real part of a complex one, which we haven't tested and which can change fast with the wavelength. The mean index doesn't rise from 656 nm to 486, where it is 4.22 and 3.94, so it has no Abbe number.", "Sunlight (AM1.5G) offers 44.5 mA/cm² above the band gap of 1.09 eV, of which a film 500 nm thick on a mirror, with no reflection at its front, absorbs 25.8. With only the radiative loss of a perfect absorber with that gap, a film's efficiency would be 18.5%.", "Spin–orbit coupling, which is left out, narrows the least direct gap by 0.33 eV, and may move the onsets by as much. A solar cell's efficiency could be far from this one."]}, "run_times": {"this_property": ["HSE06 single point with band energies (9 atoms, 144 k-points, bands at 4 k-points): 69 s on 16 vCPUs (AMD EPYC).", "r²SCAN+rVV10 single point with independent-particle optics (9 atoms, 144 k-points, 123 bands, k·p interpolation between the k-points): 57 s on 4 vCPUs (AMD EPYC).", "r²SCAN+rVV10 single point with independent-particle optics (9 atoms, 144 k-points, 1 k-point for the optics, 29 empty bands): 55 s on 4 vCPUs (AMD EPYC).", "Together these used 26 vCPU-minutes."]}}